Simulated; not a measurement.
{"formula": "ThOTe", "space_group": "P4/nmm", "property": "relaxed structure and ground state", "method": {"name": "PBE0", "program": "dft", "in_general": "The crystal is relaxed with density functional theory in a plane-wave PAW code, using PBE0, a hybrid functional with a quarter of exact exchange, with spin. DFT starts from a learned potential's guess (PET-MAD or PET-OMat) where that lies near the starting structure, and from the starting structure too where the guess goes far. A few collinear magnetic orders are tried wherever a moment survives, and the relaxation keeps the starting symmetry unless such an order lowers it. All this is at 0 K, for perfectly ordered crystals, without zero-point energy, spin–orbit coupling, a Hubbard U or long-range dispersion forces. Here r²SCAN relaxes each crystal first and searches its magnetic orders. PBE0 then relaxes it again on a coarser k-mesh, and its energy is corrected to the usual mesh by the change that r²SCAN shows between the two. In HSE06, where we tested it, that leaves an error of about 2 meV per atom in an insulator, and up to 20 in a metal. Where both functionals give a crystal no moments and a gap of over 0.15 eV, and r²SCAN shows that the coarser mesh displaces its structure, that is corrected in the same way.", "caveats": ["PBE0 is meant for wide gaps. In our tests, those that it put under 5 eV were 0.5 eV too wide on average, though ZnO's and AgCl's were a little too narrow.", "Spin–orbit coupling, which is left out, may narrow this gap. In our tests on 257 tellurides, pooled over methods from PBE and r²SCAN to hybrids and G₀W₀, it took 0.2 eV off the gap in the median, and up to 0.6."]}, "notes": ["Thorium has no stable isotope, so this crystal is radioactive."], "values": {"volume_Å3_per_atom": 24.33, "density_g_per_cm3": 8.54, "formation_energy_eV_per_atom": -2.853, "band_gap_eV": 2.05, "least_direct_gap_eV": 2.05, "magnetic_order": "none"}, "structure": {"origin_choice": 2, "cell": {"a": 4.018, "c": 9.042}, "sites": [["Th", "2c", 0.25, 0.25, 0.1452], ["O", "2a", 0.75, 0.25, 0], ["Te", "2c", 0.25, 0.25, 0.6748]], "relaxed_in": "PBE0", "starting_structure": "a measured one from the Crystallography Open Database", "before_relaxation": {"space_group": "P4/nmm", "origin_choice": 2, "cell": {"a": 4.128, "c": 7.558}, "sites": [["Th", "2c", 0.25, 0.25, 0.1708], ["O", "2a", 0.75, 0.25, 0], ["Te", "2c", 0.25, 0.25, 0.6348]]}}, "measured": ["Measured at an unlisted temperature: a = 4.128 Å and c = 7.558 Å (Beck and Dausch, Zeitschrift für anorganische und allgemeine Chemie 571, 162, 1989; COD 1539644). The relaxed volume is 13.3% larger. In the measured cell, the relaxed fractional coordinates put the farthest atom 0.30 Å from its measured place."], "notes_on_the_results": {"notes": ["Relaxed ThOTe: space group P4/nmm, 6 atoms in the primitive cell, 24.33 Å³ per atom, 8.54 g/cm³", "Neighbours: Th has 4 O at 2.40 Å and 4 Te at 3.27 Å [ThO₄Te₄ square antiprism; 1 more Te at 4.25 Å]. O has 4 Th at 2.40 Å. Te has 4 Th at 3.27 Å. The shortest Th–Th distance is 3.87 Å.", "The strongest bonds, judged by their lengths, form layers, and the shortest contact between those is Te–Te at 4.25 Å.", "DFT ends in this structure both from the starting structure and from a learned potential's guess. Those two relaxations were in r²SCAN, from whose result PBE0 went on.", "Formation energy: −2.853 eV per atom, from fcc Th (space group Fm-3m), O₂ molecules and trigonal Te (space group P3_121).", "Magnetism: no moments.", "r²SCAN had relaxed the crystal to 24.40 Å³ per atom.", "Band gap (PBE0): 2.05 eV, direct, at Γ. Spin–orbit coupling, which is left out, may narrow this gap. In our tests on 257 tellurides, pooled over methods from PBE and r²SCAN to hybrids and G₀W₀, it took 0.2 eV off the gap in the median, and up to 0.6. On this structure r²SCAN's gap is 1.08 eV, and direct. PBE0 is meant for wide gaps. In our tests, those that it put under 5 eV were 0.5 eV too wide on average, though ZnO's and AgCl's were a little too narrow."]}, "run_times": {"this_calculation": ["r²SCAN single point, 4 runs (6 atoms): from 6 s (64 k-points, spin-polarised) to 11 s (256 k-points) on 4 vCPUs (AMD EPYC), summing to 32 s.", "r²SCAN relaxation, 5 runs (6 atoms): from 8 s (128 k-points, 2 steps) to 15 s (294 k-points, 3 steps) on 4 vCPUs, summing to 57 s.", "PBE0 relaxation (6 atoms, 75 k-points, 7 steps): 74 s on 16 vCPUs (Intel Xeon).", "r²SCAN single point with band energies, 2 runs (6 atoms, 64 k-points): 7 s (bands at 3 k-points) and 13 s (bands at 63 k-points) on 4 vCPUs (AMD EPYC).", "PBE0 single point (6 atoms, 147 k-points): 11 s on 16 vCPUs (AMD EPYC).", "Together these used 30 vCPU-minutes."]}}